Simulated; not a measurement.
{"formula": "MgZr5Zn3", "space_group": "P6_3/mcm", "property": "magnetic ordering temperature, exchange couplings and magnons", "method": {"name": "r²SCAN linear response, with a classical Monte Carlo", "program": "The DFT code and UppASD 6.0.2"}, "notes": ["The spins are turned slightly, with all the electrons free to relax, and the energy is mapped on E = −Σ J e·e over pairs of unit vectors, so a positive J favours parallel spins.", "The Curie–Weiss temperature is much rougher than an ordering temperature, and can have the wrong sign where couplings compete.", "A coupling's neighbours are the number of such pairs that an atom of its first site has, on average.", "An element's sites are numbered as they come in the structure.", "The remaining notes are on the crystal's structure and ground state.", "r²SCAN can give a metal moments that are too large, or that the real one lacks, and can choose the wrong order."], "caution": "Some of these results are doubtful; see the notes after them.", "structure": {"cell": {"a": 8.339, "c": 5.903}, "sites": [["Mg", "2b", 0, 0, 0], ["Zr", "4d", "1/3", "2/3", 0], ["Zr", "6g", 0.3297, 0, 0.25], ["Zn", "6g", 0.6613, 0, 0.25]], "relaxed_in": "r²SCAN", "starting_structure": "a calculated one from the Alexandria database"}, "values": {"neel_temperature_K": 294, "mean_field_temperature_K": 364, "curie_weiss_temperature_K": 172, "model_keeps_the_order": true, "magnon_bandwidth_meV": 204, "fastest_magnon_speed_km_per_s": 62, "slowest_magnon_speed_km_per_s": 30, "mean_spins_with_what_they_induce_μB": {"Zr1": 1.34}, "chief_couplings": [{"pair": "Zr1–Zr1", "distance_Å": 2.95, "neighbours": 2, "spins": "opposed", "J_meV": -7.2}, {"pair": "Zr1–Zr1", "distance_Å": 4.81, "neighbours": 3, "spins": "parallel", "J_meV": 4.4}, {"pair": "Zr1–Zr1", "distance_Å": 5.9, "neighbours": 2, "spins": "parallel", "J_meV": 17.9}, {"pair": "Zr1–Zr1", "distance_Å": 7.62, "neighbours": 6, "spins": "parallel", "J_meV": 0.44}, {"pair": "Zr1–Zr1", "distance_Å": 8.34, "neighbours": 6, "spins": "parallel", "J_meV": 2.3}, {"pair": "Zr1–Zr1", "distance_Å": 8.85, "neighbours": 2, "spins": "opposed", "J_meV": -4.4}, {"pair": "Zr1–Zr1", "distance_Å": 8.85, "neighbours": 12, "spins": "opposed", "J_meV": 0.2}, {"pair": "Zr1–Zr1", "distance_Å": 11.81, "neighbours": 2, "spins": "parallel", "J_meV": 0.9}]}, "ground_state": {"method": "r²SCAN", "program": "dft", "energy_above_hull_meV_per_atom": 25, "magnetic_order": "antiferromagnetic"}, "notes_on_the_results": {"notes": ["In this calculation it is a metal.", "All of one atom's couplings add up to: Zr1 +94.1 meV. In such a sum each counts as positive where it favours this order. The model fades them out between 12 and 24 Å, and each sum is of the faded ones, though the chief couplings are given whole. In the model, parallel spins lie 25 meV per spin above this order, with the structure held.", "In the model this order is stable against every small turn, so no spiral, canting or other order lies lower.", "The magnons are from linear spin-wave theory without anisotropy. The higher magnons would be broadened by the electrons' spin flips.", "The response is on a k-mesh of 324 points, with a smearing of 0.1 eV.", "A metal's distant couplings converge slowly. In our test on 142 metals of up to 16 atoms, by the force theorem, a k-mesh 1.5 times as fine, with the couplings faded out by 36 Å, changed the mean-field temperature by a median 1%. It changed those stiffnesses and magnon speeds that we would give as values by a median 3%, and one in ten by over 14%, and it reversed the order's stability against small turns in 9 of the metals."]}, "run_times": {"this_property": ["r²SCAN single point (18 atoms, 80 k-points, spin-polarised, light settings): 20 s on 4 vCPUs (Intel Xeon).", "r²SCAN single point with exchange couplings (18 atoms, 324 k-points, spin-polarised): 5.5 min on 16 vCPUs (Intel Xeon).", "UppASD, classical Heisenberg Monte Carlo temperature scan with the model's ground state and spin waves (4 spins and 1,274 couplings per cell, supercells of some thousands of spins): 5.0 min on 2 vCPUs (AMD EPYC).", "Together these used 98 vCPU-minutes."]}}